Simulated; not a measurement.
{"formula": "BaCu2O3", "space_group": "Cmmm", "property": "phonon spectrum", "method": {"name": "harmonic phonons by finite displacements in r²SCAN", "program": "The DFT code for the forces and phonopy 4.13 for the interpolation, with our own scripts for the force constants and sums", "known_error": "In our tests of r²SCAN on magnetic insulators, mostly with a U, the highest optical frequency at Γ, without any longitudinal shift, was typically 1% from the measured one and at worst 35% (17 crystals), and the entropy, which lacks the spins' part, up to 22% too low (4)."}, "notes": ["The force constants are from frozen waves at 10 distinct wavevectors, on a superlattice that is at least 11 Å across.", "Its magnetic state has less symmetry than its space group, as has any distortion that comes with it, which can split modes, and where it makes two kinds of one named point, the softer is listed.", "The LO–TO splitting is from Born charges and ε∞ found by perturbation theory with PBEsol+U, on the crystal as relaxed in PBEsol+U, with a U of 7 eV on Cu, so the longitudinal modes and the highest frequency are less sure than the rest.", "The optical frequencies at Γ are without the shift of the longitudinal modes.", "The sums over the modes are given whether or not the crystal survives to each temperature, and leave out anharmonicity, thermal expansion and the spins' part.", "An instability between the calculated wavevectors could be missed, as could a weak one to a uniform strain.", "The Debye temperature is that of a Debye spectrum with the same mean frequency, and can lie far from the usual one, which rests on the sound waves.", "The dispersion's lines are in the reciprocal axes of the conventional cell, and run from Γ up to the wave that doubles the primitive cell. A point with * is interpolated, which is least sure for the lowest branches, and can make a real mode imaginary. At ζ = 0 the longitudinal modes have their shift for that direction. The moments make some equivalent directions unlike. Each line is only one of those, and its indices don't say which.", "Wavevectors q are in the reciprocal axes of the conventional cell. After ≡ comes the shortest equivalent one.", "The remaining notes are on the crystal's structure and ground state.", "r²SCAN can choose the wrong magnetic order, or give one to a crystal that really has none."], "caution": "The crystal's structure or ground state is in some doubt; see the notes after the results.", "values": {"has_imaginary_modes": false, "highest_frequency_cm-1": 660, "optical_frequencies_at_gamma_cm-1": [113, 122, 134, 141, 153, 210, 217, 272, 273, 307, 441, 513, 537, 551, 593], "highest_longitudinal_frequency_at_gamma_cm-1": 660, "frequencies_at_zone_boundary_cm-1": {"q = (1, 0, 0) ≡ (0, 1, 0)": [30, 78, 96, 111, 119, 130, 183, 200, 202, 202, 237, 272, 273, 433, 516, 519, 604, 634], "q = (1, 0, 1/2) ≡ (0, 1, 1/2)": [34, 92, 117, 117, 122, 131, 198, 208, 232, 237, 286, 298, 312, 432, 514, 516, 555, 628], "q = (0, 0, 1/2)": [68, 83, 92, 92, 95, 147, 168, 216, 218, 238, 299, 301, 345, 441, 510, 538, 543, 591], "q = (1/2, 1/2, 1/2)": [72, 85, 121, 144, 145, 157, 174, 231, 232, 247, 255, 262, 270, 369, 394, 531, 547, 594], "q = (1/2, 1/2, 0)": [80, 83, 123, 128, 131, 165, 178, 203, 232, 244, 264, 269, 310, 381, 392, 539, 555, 602]}, "dispersion_cm-1": {"(ζ, 0, 0)": {"ζ = 0": [0, 0, 0, 113, 126, 134, 141, 153, 210, 217, 272, 290, 307, 505, 513, 537, 551, 593], "ζ = 1/4*": [46, 68, 110, 113, 135, 155, 163, 166, 185, 247, 270, 277, 318, 430, 447, 545, 563, 601], "ζ = 1/2*": [81, 83, 121, 130, 131, 175, 176, 205, 211, 244, 265, 272, 325, 364, 403, 531, 566, 598], "ζ = 3/4*": [64, 87, 102, 103, 133, 170, 173, 188, 211, 233, 253, 255, 305, 385, 464, 533, 585, 615], "ζ = 1": [30, 78, 96, 111, 119, 130, 183, 200, 202, 202, 237, 272, 273, 433, 516, 519, 604, 634]}, "(0, ζ, 0)": {"ζ = 0": [0, 0, 0, 113, 122, 141, 152, 153, 210, 217, 272, 273, 307, 441, 513, 551, 551, 660], "ζ = 1/4*": [13, 27, 47, 110, 121, 136, 153, 161, 208, 215, 272, 273, 301, 440, 513, 546, 559, 658], "ζ = 1/2*": [23, 52, 86, 103, 121, 132, 160, 173, 205, 210, 272, 273, 283, 437, 515, 535, 574, 651], "ζ = 3/4*": [29, 71, 98, 107, 119, 131, 181, 181, 203, 204, 257, 273, 273, 435, 516, 524, 593, 641], "ζ = 1": [30, 78, 96, 111, 119, 130, 183, 200, 202, 202, 237, 272, 273, 433, 516, 519, 604, 634]}, "(0, 0, ζ)": {"ζ = 0": [0, 0, 0, 120, 122, 134, 141, 186, 210, 217, 273, 307, 355, 441, 513, 537, 551, 593], "ζ = 1/8*": [13, 25, 44, 118, 127, 131, 145, 193, 213, 217, 275, 306, 357, 442, 513, 536, 548, 590], "ζ = 1/4*": [34, 48, 75, 111, 116, 148, 149, 212, 217, 218, 283, 302, 357, 443, 513, 536, 542, 588], "ζ = 3/8*": [56, 69, 91, 101, 102, 148, 162, 216, 219, 231, 295, 300, 350, 442, 511, 538, 540, 589], "ζ = 1/2": [68, 83, 92, 92, 95, 147, 168, 216, 218, 238, 299, 301, 345, 441, 510, 538, 543, 591]}}, "density_of_states": {"bin_width_cm-1": 40, "percent_of_modes": [1, 6, 12, 14, 8, 11, 12, 7, 1, 3, 4, 2, 2, 9, 4, 3, 0]}, "mean_frequency_cm-1": 272, "mean_frequency_by_element_cm-1": {"Ba": 105, "Cu": 216, "O": 364}, "debye_temperature_of_the_mean_frequency_K": 521, "widest_gap_cm-1": 0, "zero_point_energy_meV_per_atom": 50.5, "vibrational_free_energy_meV_per_atom": {"50 K": 50, "100 K": 48, "200 K": 35, "298 K": 12, "600 K": -94, "1000 K": -293}, "vibrational_entropy_J_per_K_mol_atoms": {"50 K": 2.2, "100 K": 7.5, "200 K": 17.6, "298 K": 25.5, "600 K": 41.3, "1000 K": 53.7}, "isochoric_heat_capacity_J_per_K_mol_atoms": {"50 K": 4.6, "100 K": 11.1, "200 K": 18.0, "298 K": 21.0, "600 K": 23.8, "1000 K": 24.5}, "isochoric_specific_heat_at_298_K_J_per_g_K": 0.404, "mean_on_site_force_constant_N_per_m": {"Ba": 101, "Cu": 230, "O": 149}, "rms_displacement_along_one_axis_at_298_K_Å": {"Ba": 0.086, "Cu": 0.081, "O": 0.098}, "rms_displacement_along_one_axis_at_0_K_Å": {"Ba": 0.037, "Cu": 0.041, "O": 0.062}, "rms_displacement_by_axis_at_298_K_Å": {"Ba": {"a": 0.077, "b": 0.096, "c": 0.084}, "Cu": {"a": 0.067, "b": 0.064, "c": 0.104}, "O": {"a": 0.082, "b": 0.073, "c": 0.13}}}, "structure": {"cell": {"a": 3.969, "b": 11.59, "c": 3.893}, "sites": [["Ba", "2a", 0, 0, 0], ["Cu", "4j", 0, 0.3357, 0.5], ["O", "2c", 0.5, 0, 0.5], ["O", "4j", 0, 0.1737, 0.5]], "relaxed_in": "r²SCAN", "starting_structure": "a calculated one, made by putting other elements into a structure from the Materials Project or the Crystallography Open Database and relaxing it with the learned potential PET-OMat"}, "ground_state": {"method": "r²SCAN", "program": "dft", "energy_above_hull_meV_per_atom": 11, "magnetic_order": "antiferromagnetic"}, "notes_on_the_results": {"notes": ["The zone's boundary is listed only where a wave doubles the cell. The softest mode there has 55% of its kinetic energy on Ba, 26% on Cu and 19% on O, and moves the atoms mostly along c. O moves furthest.", "The spectrum has no gap wider than 6 cm⁻¹.", "The forces are those of its calculated antiferromagnetic order at 0 K.", "The remaining notes are on the crystal's structure and ground state.", "Without a U, the gap in r²SCAN of a compound with moments on an open d shell can be several times too narrow."]}, "run_times": {"this_property": ["r²SCAN single point, 82 runs (spin-polarised): from 21 s (12 atoms, 336 k-points) to 2.0 min (24 atoms, 168 k-points) on 16 vCPUs, summing to 81 min.", "PBEsol+U single point, 4 runs (12 atoms, spin-polarised): from 9 s (36 k-points, light settings) to 16 s (48 k-points) on 4 vCPUs (AMD EPYC), summing to 48 s.", "PBEsol+U single point (12 atoms, 245 k-points, spin-polarised): 9 s on 16 vCPUs (AMD EPYC).", "PBEsol+U search for the lowest filling of the orbitals, 2 runs (12 atoms, 18 k-points, spin-polarised, light settings): 7 to 8 s each on 4 vCPUs (AMD EPYC).", "PBEsol+U relaxation (12 atoms, 48 k-points, spin-polarised, 6 steps): 22 s on 4 vCPUs (AMD EPYC).", "PBEsol+U single point with band energies, 3 runs (12 atoms, 245 k-points, spin-polarised): from 18 s (bands at 75 k-points) to 22 s (bands at 102 k-points) on 16 vCPUs (AMD EPYC), summing to 60 s.", "PBEsol+U DFPT permittivity and Born charges with their ground state (12 atoms, 147 k-points, 1,152-point k-mesh for the field's response in a reduced basis, spin-polarised): 6.0 min on 32 vCPUs (AMD EPYC).", "phonopy, phonon spectrum and thermal properties from given force constants (6 atoms): 2 s on 4 vCPUs (AMD EPYC).", "phonopy, phonon density of states from given force constants (6 atoms): 1 s on 4 vCPUs (AMD EPYC).", "phonopy, phonon dispersion from given force constants (6 atoms): 1 s on 4 vCPUs (AMD EPYC).", "Together these used 25 vCPU-hours."]}}